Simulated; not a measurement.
{"formula": "HfPdCu", "space_group": "P4/nmm", "property": "plasma frequency and Fermi velocity", "method": {"name": "r²SCAN", "program": "The DFT code and BoltzTraP2 26.3.1", "known_error": "In our tests on 28 metals, its plasma frequencies missed the measured ones by 13% in the median and were mostly too high, most of all in the magnets Fe and FeSn, at 1.7 and 2.6 times the measured."}, "notes": ["BoltzTraP2 interpolated the bands from 216 irreducible k-points. The sums over the Fermi surface are at 300 K, without spin–orbit coupling. The plasma frequency is Drude's, unscreened. All electrons are taken to have one mean free path λ, which isn't calculated. Correlations that make electrons heavier are left out."], "structure": {"origin_choice": 2, "cell": {"a": 3.392, "c": 8.335}, "sites": [["Hf", "2c", 0.25, 0.25, 0.2481], ["Pd", "2c", 0.25, 0.25, 0.5968], ["Cu", "2c", 0.25, 0.25, 0.9269]], "relaxed_in": "r²SCAN", "starting_structure": "a calculated one from the Open Quantum Materials Database"}, "values": {"plasma_frequency_eV": 4.29, "rms_fermi_velocity_1e5_m_per_s": 5.86, "resistivity_times_mean_free_path_1e-16_ohm_m2": 16.8, "lowest_plasma_frequency_eV": 3.74, "highest_plasma_frequency_eV": 4.54, "resistivity_times_mean_free_path_along_best_axis_1e-16_ohm_m2": 14.9, "resistivity_times_mean_free_path_along_worst_axis_1e-16_ohm_m2": 22.4}, "ground_state": {"method": "r²SCAN", "program": "dft", "energy_above_hull_meV_per_atom": 22, "magnetic_order": "none"}, "notes_on_the_results": {"notes": ["The plasma frequency is 4.54 eV in the ab plane and 3.74 along c, with a root mean square of 4.29. On their own k-mesh, these sums have 0.33 states per eV and atom at the Fermi level.", "The resistivity times λ is 14.9 × 10⁻¹⁶ Ω m² in the ab plane and 22.4 along c, with a harmonic mean of 16.8.", "The remaining notes are on the crystal's structure and ground state.", "The crystal lies 22 meV per atom above another structure of this formula, one from Alexandria in space group I4mm."]}, "run_times": {"this_property": ["r²SCAN single point with band energies, 3 runs (6 atoms, 432 k-points): from 32 s (bands at 90 k-points) to 63 s (bands at 320 k-points) on 4 vCPUs (Intel Xeon), summing to 2.4 min.", "BoltzTraP2, band interpolation and Boltzmann transport, 2 runs (6 atoms): 5 s (2 bands, 90 irreducible k-points) and 6 s (3 bands, 216 irreducible k-points) on 4 vCPUs (AMD EPYC).", "Together these used 10 vCPU-minutes."]}}